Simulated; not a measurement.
{"formula": "K3Ce2ZrSe6", "space_group": "C2/m", "property": "magnetic ground state among collinear orders", "method": {"name": "r²SCAN+rVV10", "program": "dft", "known_error": "On compounds of Ce, Yb and the actinides in our tests, it told rightly whether a magnet has a net moment or is an antiferromagnet in 29 of 41, and gave moments to 30 of 43 that have no magnetic order. Its competing phases and elements may have used any of our builds. Put on one zero, their energies agreed within 0.13 meV per atom in nine of ten, but about one magnetic run in fifty ended in another state."}, "notes": ["The moments are spins alone, and a site's is that within a sphere whose radius is about 0.4 of its atom's shortest bond.", "r²SCAN leaves the 4f electron of trivalent Ce at the Fermi level, which can make an insulator a metal. A partly filled 4f shell has several states in r²SCAN, and a calculation can end in one that is up to 0.1 eV per atom above the lowest.", "Beside the open 4f shell of trivalent Ce, Eu or Yb, the gap in r²SCAN+rVV10 usually opens at the 4f levels, and was 4 to 8 times too narrow in our tests on five oxides.", "The moment on Ce is the spin alone, without the orbital moment, which opposes the spin and is usually larger."], "caution": "Some of these results are doubtful; see the notes after them.", "values": {"magnetic_order": "antiferromagnetic", "kind_of_order_is_decided_in_this_method": true, "net_moment_μB_per_formula_unit": 0.0, "site_moments_μB": {"Ce": [1.05, -1.05], "Zr": [0.44, -0.44]}, "list_of_orders": [{"order": "spins opposed in none of the Zr–Zr pairs at 7.33 Å, none of the Ce–Ce pairs at 4.23 Å, none of the Ce–Zr pairs at 4.23 Å and all at 7.94 Å", "energy_meV_per_magnetic_atom": -0.2}, {"order": "parallel spins", "energy_meV_per_magnetic_atom": 0}, {"order": "spins opposed in 2/3 of the Zr–Zr pairs at 7.33 Å, 1/3 of the Ce–Ce pairs at 4.23 Å, 1/3 of the Ce–Zr pairs at 4.23 Å and 3/4 at 7.94 Å", "energy_meV_per_magnetic_atom": 5.9}, {"order": "the ground state's order (spins opposed in 2/3 of the Zr–Zr pairs at 7.33 Å, 2/3 of the Ce–Ce pairs at 4.23 Å, 2/3 of the Ce–Zr pairs at 4.23 Å and none at 7.94 Å)", "energy_meV_per_magnetic_atom": 6.3}]}, "structure": {"cell": {"a": 7.378, "b": 12.601, "c": 7.943, "beta": 107.51}, "sites": [["K", "2a", 0, 0, 0], ["K", "4g", 0, 0.3304, 0], ["Ce", "4h", 0, 0.1707, 0.5], ["Zr", "2d", 0, 0.5, 0.5], ["Se", "4i", 0.2584, 0, 0.706], ["Se", "8j", 0.2304, 0.343, 0.7123]], "relaxed_in": "r²SCAN+rVV10", "starting_structure": "a calculated one from the Alexandria database"}, "ground_state": {"method": "r²SCAN+rVV10", "program": "dft", "energy_above_hull_meV_per_atom": 36}, "notes_on_the_results": {"notes": ["By their coarse meshes of k-points, the list's energies can be several meV off.", "Zr spins are opposed in all of the Zr–Zr pairs at 7.30 Å and in none at 7.38 Å. Ce spins are opposed in all of the Ce–Ce pairs at 4.20 Å and in none at 4.30 Å.", "This is the lowest state found from 13 collinear starts. The list's distances and energies, per Ce or Zr atom, are from rougher runs with fewer k-points, on the structure relaxed from parallel spins. With the two compared states relaxed and with the full k-points, this state lies 2.4 meV per Ce or Zr atom below parallel spins. The order that is lowest in the list ends 2.2 meV per Ce or Zr atom above this one. The list leaves out further states, from +6.3 up."]}}